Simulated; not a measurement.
{"formula": "Bi4Te5S", "space_group": "Cm", "property": "Bader charges", "method": {"name": "r²SCAN+rVV10, with Bader's analysis of the density", "program": "our DFT code", "known_error": "In our tests on over 100 crystals, our DFT code's and VASP's mean charges of an element differed by 0.01 e in the median, and by about 0.3 e at most, in perchlorates, where our DFT code's match a calculation with all the electrons."}, "notes": ["Sites are numbered by element in the order of the structure's list, and are given only where an element's atoms differ by 0.05 e or more.", "A Bader charge is not an oxidation state: in a salt it's usually smaller, and in an alloy it also counts how the atoms share the space.", "Our own script averages the atoms' charges, and gives any maximum of the density on a bond between two like atoms of a non-metal or metalloid to those atoms.", "The values leave out spin–orbit coupling.", "The remaining notes are on the crystal's structure and ground state.", "Without spin–orbit coupling, the gap in r²SCAN+rVV10 of a compound of Pb, Bi or Po can be far wider than the real one, as it is in PbTe and Bi₂Te₃.", "With spin–orbit coupling a gap in r²SCAN+rVV10 is usually too narrow, so it needn't be nearer the real one than the gap without."], "structure": {"cell": {"a": 20.866, "b": 4.335, "c": 7.49, "beta": 97.09}, "sites": [["Bi", "2a", 0, 0, 0], ["Bi", "2a", 0.2017, 0, 0.4103], ["Bi", "2a", 0.4974, 0, 0.5204], ["Bi", "2a", 0.6968, 0, 0.9108], ["Te", "2a", 0.0997, 0, 0.7068], ["Te", "2a", 0.2827, 0, 0.0997], ["Te", "2a", 0.5962, 0, 0.21], ["Te", "2a", 0.7838, 0, 0.6107], ["Te", "2a", 0.9161, 0, 0.3146], ["S", "2a", 0.4359, 0, 0.8204]], "relaxed_in": "r²SCAN+rVV10", "starting_structure": "a calculated one, made by putting other elements into a structure from the Materials Project or the Crystallography Open Database and relaxing it with the learned potential PET-OMat"}, "values": {"mean_charges_e": {"Bi": 0.86, "Te": -0.52, "S": -0.84}, "charges_of_unlike_sites_e": {"Bi1": 1.02, "Bi2": 0.77, "Bi3": 0.9, "Bi4": 0.76, "Te1": -0.66, "Te2": -0.41, "Te3": -0.69, "Te4": -0.39, "Te5": -0.45}, "mean_basin_volumes_Å3": {"Bi": 26.5, "Te": 39.5, "S": 32.4}}, "ground_state": {"method": "r²SCAN+rVV10", "program": "our DFT code", "energy_above_hull_meV_per_atom": 28, "magnetic_order": "none"}, "run_times": {"this_property": ["Our DFT code, r²SCAN+rVV10 single point with Bader charges (10 atoms, 135 k-points): 16 s on 16 vCPUs (AMD EPYC)."]}}